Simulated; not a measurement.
{"formula": "Ca4TiN4", "space_group": "P-1", "property": "point defect", "of": {"defect": "S on N's site", "site": ["N", "2i", 0.1186, 0.1674, 0.5718]}, "method": {"name": "r²SCAN supercell at one k-point, searched from several starting structures in PBEsol, relaxed in VASP, given its energies by single points in our DFT code, corrected for its size, and set against HSE06's band edges", "program": "VASP 6.6.1 for the supercells' structures, with our DFT code for their energies, our DFT code for the band edges and the permittivity, and pydefect 0.10.1 for the correction", "known_error": "Twenty donors' levels were 0.15 eV from measured ones on average, but the seven deeper than 0.1 eV were 0.4 off and the worst 1.4; formation energies were 0.5 eV off for Schottky and Frenkel pairs, nearly all in halides, and a like calculation of neutral oxygen vacancies was 0.8 eV off. All those tests but the oxygen vacancies' had VASP's energies for the supercells, and not our DFT code's. The cells weren't relaxed again in our DFT code, which would usually change the energies only slightly."}, "notes": ["The remaining notes are on the crystal's structure and ground state.", "The gap in r²SCAN is typically 20 to 30% too narrow, by our tests."], "caution": "Some of these results are doubtful; see the notes after them.", "values": {"host_band_gap_eV": 2.48, "stable_charges": [1, 0], "further_charges_may_be_stable": true, "transition_levels": [{"charges": "+1/0", "above_valence_band_eV": null, "below_conduction_band_eV": null}], "formation_energy_with_fermi_level_at_valence_band_top_eV": {"+1": -0.54, "0": null}, "formation_energy_with_fermi_level_in_mid_gap_eV": 0.7, "growth_for_these_energies": {"favours_the_defect": "most", "chemical_potentials_from_elements_at_0_K_eV": {"S": -4.92, "N": -2.77}, "in_equilibrium_with": ["elemental Ca", "solid CaS from the Materials Project", "solid TiN from the Materials Project"]}, "unpaired_electrons": {"+1": 0, "0": 1}}, "structure": {"cell": {"a": 5.972, "b": 6.009, "c": 8.957, "alpha": 71.69, "beta": 79.55, "gamma": 67.97}, "sites": [["Ca", "2i", 0.2287, 0.4204, 0.3231], ["Ca", "2i", 0.2358, 0.9543, 0.1063], ["Ca", "2i", 0.2611, 0.7703, 0.5189], ["Ca", "2i", 0.2706, 0.5191, 0.9274], ["Ti", "2i", 0.284, 0.1523, 0.7435], ["N", "2i", 0.0294, 0.2916, 0.8898], ["N", "2i", 0.1186, 0.1674, 0.5718], ["N", "2i", 0.482, 0.3649, 0.696], ["N", "2i", 0.487, 0.824, 0.8639]], "relaxed_in": "r²SCAN", "starting_structure": "a measured one from the Crystallography Open Database"}, "ground_state": {"method": "r²SCAN", "program": "our DFT code", "energy_above_hull_meV_per_atom": 0, "magnetic_order": "none"}, "notes_on_the_results": {"notes": ["Charges from +1 to −1 were calculated, in a supercell of 54 atoms whose images lie 9.8 Å apart. There, at one mean-value k-point, away from Γ, VASP relaxed eleven defect structures with PBEsol, and then, with r²SCAN, the best at each charge that the defect held. A relaxation stops, often at its first step in the second functional, once it is predicted to gain under 4 meV more in the first or 8 meV in the second, and that gain is counted. One that runs out of steps may have up to 50 meV left. The size correction (after Kumagai and Oba) uses a static permittivity of 14.0 to 18.1 by axis. Of three sites it is on the one that is lowest at a charge of +1, by 0.62 and 0.75 eV in PBEsol. Its other charges were started only there, and on another site its levels may differ. Of the four sites that N has, only three were calculated.", "Aligned by the mean electrostatic potential, HSE06's valence-band top lies 0.46 eV below r²SCAN's, and its conduction-band bottom 0.10 eV above r²SCAN's, whose gap is 1.93 eV with the supercell's settings. Unless it is said below, a deep level stays put while those edges move, so its depth changes by that edge's shift.", "The formation energies and levels are from single points in our DFT code with r²SCAN, at the same k-point, on the structures that VASP relaxed: the perfect cell's and the defect's at a charge of +1, and also as the trapped electron distorts it. The elements' energies are our DFT code's too, as the chemical potentials are. The structures, the spins and the orbitals that decide which states count are VASP's. So are r²SCAN's own gap and band edges above.", "It isn't known whether the defect can turn negative.", "At a charge of +1, it has 1 Ti at 2.33 Å and 4 Ca at 2.62 to 2.93 Å, where N had 1 Ti at 1.94 Å and 4 Ca at 2.38 to 2.87 Å, and lies 0.3 Å off the site. At a charge of 0 the defect has the localised electron. 49% of its orbital is on one Ti. The Ti's 3 bonds to N, of 1.89 Å, lengthen by between 0.01 and 0.07 Å, and its bond to S, of 2.33 Å, lengthens by 0.02 Å.", "At a charge of −1 the extra electrons spread widely from each of the search's usual starting structures that settled in PBEsol, whose conduction band lies too low. So three distorted starting structures were relaxed again at a k-point where that band lies 0.13 eV higher. None gave a settled structure with those electrons localised in the gap. A DX centre isn't ruled out.", "These further numbers aren't settled. The distortion that traps the electron costs 0.48 eV, so that its light would peak at 1.97 eV.", "At a charge of 0 the electron is loosely trapped. In our tests such ones came out up to 1.1 eV deeper than in HSE06, so that charge's energy and levels aren't settled.", "These numbers aren't settled, and are only for information. With the Fermi level at the valence-band top, the formation energy came out at 1.91 eV at a charge of 0. A localised carrier's energy is from an orbital of the distorted cell without it, and moves with its band edge from r²SCAN to HSE06. Counted from the valence-band top, the runs put the level (+1/0) at 2.45 eV.", "N₂ is taken as no richer than at 1000 K and 1 bar, and all else is at 0 K. With the Fermi level less than 0.54 eV above the valence-band top its energy is below zero, so it would form until it had pushed the Fermi level back. The supercell's shape and volume were held, and the strain around this S reaches its images, so the formation energies may be too high or too low.", "Only the nearest neighbours are listed, so longer bonds may be left out. HSE06 often makes so wide a gap too narrow, by a few tenths of an eV or, in the widest, by over 2 eV, so levels may lie further from one edge or both than is given, and one just inside the true gap may be missed. The edges' error also passes into the formation energies of charged states, and of those with a shallow or localised carrier."]}, "run_times": {"this_property": ["Our DFT code, r²SCAN single point, 4 runs: from 10 s (18 atoms, 32 k-points) to 19 s (54 atoms, 1 k-point, charged cell) on 4 vCPUs, summing to 56 s.", "Our DFT code, HSE06 single point (18 atoms, 32 k-points): 2.0 min on 16 vCPUs (AMD EPYC).", "Our DFT code, r²SCAN single point with band energies (18 atoms, 75 k-points, bands at 4 k-points): 7 s on 16 vCPUs (AMD EPYC).", "Our DFT code, r²SCAN single point with band energies (18 atoms, 75 k-points, bands at 13 k-points): 69 s on 4 vCPUs (Intel Xeon).", "Our DFT code, r²SCAN DFPT Γ-point phonons, permittivity and Born charges with their ground state (18 atoms, 60 k-points, further k-points of its own for the field's response): 84 s on 16 vCPUs (AMD EPYC).", "pydefect, finite-size charge corrections, 14 runs: 2 to 3 s each on 4 vCPUs, summing to 33 s.", "Its runs, timed or not, include those on the perfect crystal, and any on an element, but not those behind its hull of competing phases."]}}